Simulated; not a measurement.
{"formula": "HgGa4As4S", "space_group": "R3m", "property": "spin–orbit splittings at the band edges", "method": {"name": "r²SCAN with spin–orbit coupling", "program": "dft", "known_error": "In our tests on 11 semiconductors with no atom heavier than tellurium, r²SCAN's split-off energies were typically 5% under the measured ones (in Carrier and Wei, arXiv:cond-mat/0403409), while its gaps are usually too narrow, and its spin splittings have had only one test against measurement (Sakano et al., arXiv:1205.3005)."}, "notes": ["The bands, and so the gap, were made self-consistent with spin–orbit coupling, with no atom moved."], "caution": "Some of these results are doubtful; see the notes after them.", "values": {"r²SCAN_gap_without_the_coupling_eV": 0.69, "r²SCAN_gap_with_the_coupling_eV": 0.59, "valence_top_at": "Γ", "conduction_bottom_at": "Γ", "valence_spin_splitting_meV": 1, "valence_spin_splitting_coefficient_α_eV_Å": 0.06, "conduction_spin_splitting_meV": 0, "conduction_spin_splitting_coefficient_α_eV_Å": 0.31}, "structure": {"cell": {"a": 4.024, "c": 49.83}, "sites": [["Hg", "3a", 0, 0, 0], ["Ga", "3a", 0, 0, 0.1982], ["Ga", "3a", 0, 0, 0.4004], ["Ga", "3a", 0, 0, 0.5968], ["Ga", "3a", 0, 0, 0.7994], ["As", "3a", 0, 0, 0.0511], ["As", "3a", 0, 0, 0.2475], ["As", "3a", 0, 0, 0.4498], ["As", "3a", 0, 0, 0.8486], ["S", "3a", 0, 0, 0.6426]], "relaxed_in": "r²SCAN", "starting_structure": "a calculated one, made by putting other elements into a structure from the Materials Project or the Crystallography Open Database and relaxing it with the learned potential PET-OMat"}, "ground_state": {"method": "r²SCAN", "program": "dft", "energy_above_hull_meV_per_atom": 13, "magnetic_order": "none"}, "notes_on_the_results": {"notes": ["Without the coupling, the valence edge at Γ has three levels within 259 meV. With it, the second pair of levels there lies 138 meV lower than the first, and the third 415 meV lower. The closest fit to one threefold level has a split-off energy of 258 meV. That doesn't count as a value, since without the coupling another level lies only 162 meV beyond them, and may be among those pairs.", "Without the coupling, the conduction edge isn't a threefold level that lies clear of the other bands, so it gets no split-off energy.", "Spins at the valence edge: the band's two branches lie within 1 meV of each other. Near Γ they part by 2αk, with a linear coefficient α of 0.06 eV Å along [1 0 −3] and next to nothing across it. The two branches carry next to no spin.", "Spins at the conduction edge: the band's two branches lie within 1 meV of each other. Near Γ they part by 2αk, with a linear coefficient α of 0.31 eV Å across [0 0 1] and next to nothing along it. The spins circle round the point at right angles to k, in Rashba's pattern. Their component along any one axis makes up at most 50% of their squared length, with each direction of k weighted by its splitting squared. By the same measure, Rashba's pattern makes up 100%.", "The remaining notes are on the crystal's structure and ground state.", "Without spin–orbit coupling, a narrow gap in r²SCAN of a compound of Sb, Te, Hg or Tl can be too wide as well as too narrow."]}, "run_times": {"this_property": ["r²SCAN+SOC single point with band energies (10 atoms, 100 k-points, with a search for the band edges over many further k-points): 2.2 min on 16 vCPUs (AMD EPYC)."]}}